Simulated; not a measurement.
{"material": "amorphous SiO₂/largely crystalline HfO₂ with an oxide layer of 75% P and 25% Sr", "family": "dipole layers between amorphous silica and largely crystalline hafnia", "design": {"dopant": "Sr", "codopant": "P", "share": 75}, "added_cations_1e14_per_cm2": {"P": 5.44, "Sr": 1.81}, "method": "Learned potentials made this structure. NEP89 quenched the two films, and PET-MAD relaxed them, and then, with every mass set to 25 u, melted the middle of the stack at 5000 K, held it at 3200 K for 4.5 ps, cooled it to 1400 K in 9 ps and then to 100 K, and relaxed it. r²SCAN at 500 eV (PAW, Γ point, dipole correction) then relaxed it for up to 12 steps, towards 0.12 eV/Å. Atoms tagged 0 stayed where the potentials put them, and those tagged 2 moved as one body. The undoped stacks' and crystalline oxides' values were calculated beforehand in the DFT code, with the same PAW files. A threshold shift is the vacuum step of a blank, which is the same stack with a layer of HfO₂, less this stack's. In trials with P alone, no chain of bonds joined the silica to the hafnia in 3 of 16 cells. The shift of such a cell is that of two separate faces with the oxide between them, and not of a bonded gate stack.", "check_against_measurements": "This method missed its check: for six elements, differences between mean shifts were 0.32 V off, where 0.25 was allowed and predicting no change gives 0.44. That supports a large change's direction, and not its size. The other quantities are unchecked. No measured shift was compared for P. Measured with Sr alone, in other stacks: the most negative of five caps of unknown dose (Kirsch et al., Applied Physics Letters, 2008), whose shifts were 0.25 to 0.6 V in size (Sivasubramani et al., VLSI Symposium 2007).", "limits": "There is no silicon channel, gate metal or fixed charge, and the layer was put at the interface by hand. The potentials have no explicit long-range electrostatics. PET-MAD's energies favour large dipoles more than r²SCAN's do, so it probably exaggerates differences between layers. The slab's free faces can set its gap. The melt's height is fixed by an assumed volume for each oxide, which the added thickness mostly repeats.", "note": "This is one small glass. Its step scatters from glass to glass by 0.6 to 1.2 V, depending on the layer, so only the mean of many is a prediction. A state's shares are as the DFT code divides it among the atoms, and another division would give other shares.", "zero_of_the_shifts": "The blank only adds HfO₂ to HfO₂, which should shift nothing, yet its vacuum step lies 0.26 ± 0.05 V from that of the stack with no layer, for an unknown cause. So the zero of these shifts is unsure by about that much, and those from the blank were mostly more negative than the measured ones.", "threshold_shift_of_all_cells_V": {"mean": -0.526, "standard_error": 0.096, "cells": 126, "mean_from_the_stack_with_no_layer": -0.262}, "r2SCAN": {"vacuum_step_hafnia_less_silica_eV": -0.336, "slab_gap_eV": 4.073, "highest_filled_state_shares": {"Si": 0.04, "O": 0.94, "Hf": 0.0, "P": 0.01, "Sr": 0.0}, "lowest_empty_state_shares": {"Si": 0.34, "O": 0.65, "Hf": 0.0, "P": 0.0, "Sr": 0.0}, "threshold_shift_V": -1.639, "largest_force_left_eV_per_angstrom": 0.061, "dopants": {"P": {"effective_coordination_number": 3.83, "oxygen_bond_angstrom": 1.53, "share_of_its_oxygens_on_Si": 0.36, "share_of_its_oxygens_on_Hf": 0.27}, "Sr": {"effective_coordination_number": 4.96, "oxygen_bond_angstrom": 2.454, "share_of_its_oxygens_on_Si": 0.1, "share_of_its_oxygens_on_Hf": 0.3}}, "Si_O_Si_bridges": 43, "oxygens_on_one_Si": 10, "O_O_bonds": 0}, "structure_from_the_learned_potentials": {"cell_angstrom": [10.5, 10.5, 30.0], "elements": "Si Si O O O Si O Si Si O O Si O O Si O O O O O O Si O O Si Si Si Si O O O Si O O O O Si O Si O O O O O Si O O O Si O O Si O Si O O Si O O O Si O Si O O O O O Si O Si O O O O Hf O Hf O Hf O O Hf O Hf Hf O O Hf O O O Hf O Hf O Hf O O O Hf O Hf O Hf Hf O Hf O O O O O O O O O O O O Hf O O O O Hf Hf O O Hf O O O Hf Hf Hf O Hf O O Hf O O O O O O P O O P O Sr O O O O P O O O O O P O P Sr P O", "tags": "0110110001000111101101101011110110011101111111001001001110100000110001002121111122221222211212122111112211122121112121212212121212222122211122111111111111111111111111111", "positions_angstrom": [[5.265, 9.789, 6.202], [7.423, 5.854, 9.199], [10.042, 6.416, 11.895], [4.364, 3.748, 6.607], [8.42, 5.224, 10.288], [10.248, 4.934, 12.513], [2.082, 4.79, 7.258], [4.171, 7.804, 8.216], [0.012, 1.104, 6.929], [2.045, 0.193, 12.547], [4.382, 6.175, 7.935], [0.307, 8.926, 5.938], [2.952, 1.602, 7.412], [6.423, 6.114, 17.0], [9.511, 7.866, 11.428], [6.37, 1.904, 13.136], [6.225, 5.947, 12.541], [5.263, 8.869, 7.58], [6.62, 2.144, 10.669], [9.256, 10.486, 16.031], [6.665, 4.502, 8.728], [3.854, 7.656, 11.293], [1.794, 2.941, 9.127], [0.81, 10.486, 6.041], [9.767, 1.542, 16.325], [8.231, 9.89, 6.175], [1.522, 9.181, 12.787], [6.557, 7.298, 11.657], [1.333, 4.945, 12.834], [8.948, 2.456, 15.275], [0.596, 0.721, 8.427], [4.838, 5.114, 12.417], [9.408, 4.66, 13.876], [3.448, 6.298, 5.566], [4.139, 8.991, 5.276], [7.973, 7.99, 11.999], [2.856, 1.254, 11.665], [8.397, 2.791, 9.202], [2.056, 1.378, 8.745], [2.563, 8.185, 12.072], [9.418, 8.126, 9.804], [1.632, 9.059, 14.42], [6.522, 6.906, 10.038], [3.868, 4.633, 13.66], [9.359, 3.958, 9.904], [2.499, 2.698, 12.307], [1.498, 8.148, 5.147], [10.365, 4.466, 8.734], [8.373, 3.978, 14.954], [6.758, 9.815, 5.516], [2.825, 8.132, 7.357], [6.729, 2.946, 9.227], [8.307, 6.558, 8.027], [2.994, 7.885, 5.75], [3.79, 8.072, 9.74], [2.62, 0.781, 10.121], [2.401, 3.91, 13.39], [8.932, 0.849, 6.566], [0.03, 8.932, 12.162], [9.318, 9.075, 5.249], [3.603, 5.219, 6.827], [0.397, 2.699, 6.819], [4.455, 2.186, 7.214], [5.073, 0.924, 6.377], [3.898, 6.031, 11.456], [10.022, 3.738, 11.377], [5.297, 2.321, 8.613], [10.45, 8.149, 7.356], [1.056, 3.74, 7.928], [5.265, 8.261, 11.847], [9.045, 8.014, 8.186], [8.076, 9.159, 7.608], [2.12, 5.662, 24.793], [2.127, 9.784, 21.174], [9.115, 5.662, 24.79], [9.118, 3.268, 19.376], [6.126, 3.662, 17.438], [3.856, 6.039, 20.667], [0.37, 9.827, 19.239], [7.35, 0.753, 20.734], [9.108, 2.853, 24.849], [2.114, 0.412, 24.799], [0.366, 1.704, 24.427], [0.37, 0.45, 22.844], [5.538, 3.241, 19.526], [9.122, 9.541, 23.33], [9.12, 0.413, 24.801], [0.366, 3.176, 23.041], [3.867, 6.952, 24.426], [1.801, 6.742, 15.421], [5.58, 9.822, 21.157], [5.617, 8.102, 24.853], [9.121, 8.513, 19.602], [5.613, 0.411, 24.786], [2.073, 8.527, 19.354], [7.375, 0.445, 22.843], [2.118, 4.289, 23.322], [2.131, 7.108, 20.895], [3.813, 7.337, 18.982], [2.185, 4.56, 21.13], [7.382, 6.024, 20.754], [7.312, 2.294, 19.351], [9.113, 4.287, 23.324], [7.353, 5.698, 22.844], [0.385, 5.895, 20.691], [3.838, 0.662, 20.664], [10.162, 8.177, 15.448], [5.61, 4.292, 23.326], [2.12, 2.854, 24.85], [9.115, 9.812, 21.236], [2.117, 8.104, 24.852], [7.385, 7.442, 19.344], [1.906, 1.82, 20.506], [5.55, 1.806, 21.012], [7.372, 8.422, 23.041], [9.02, 4.525, 21.112], [5.612, 5.66, 24.804], [3.345, 1.667, 15.7], [3.855, 0.443, 22.838], [1.75, 8.713, 16.972], [5.618, 9.533, 23.323], [5.61, 2.852, 24.85], [9.162, 7.042, 21.072], [3.868, 8.418, 23.033], [7.365, 9.929, 19.303], [3.862, 1.702, 24.42], [2.29, 3.426, 19.32], [3.864, 3.166, 23.025], [5.557, 7.112, 20.917], [7.366, 6.951, 24.428], [0.37, 8.422, 23.031], [0.372, 5.699, 22.839], [7.36, 3.172, 23.031], [0.389, 0.524, 20.788], [0.37, 6.956, 24.422], [2.119, 9.54, 23.324], [3.872, 5.695, 22.842], [5.65, 8.617, 19.413], [3.814, 9.819, 19.218], [5.282, 8.1, 14.983], [7.363, 1.706, 24.422], [9.122, 8.102, 24.853], [3.907, 4.668, 19.136], [5.715, 4.566, 21.081], [5.778, 8.666, 17.331], [9.331, 1.812, 20.719], [0.402, 4.338, 19.267], [6.111, 8.986, 15.858], [9.682, 2.061, 17.826], [7.716, 8.524, 15.511], [7.109, 4.867, 17.374], [0.345, 7.282, 19.204], [5.675, 2.177, 15.44], [5.124, 3.681, 11.674], [2.009, 3.164, 17.286], [7.651, 4.852, 18.897], [3.938, 2.116, 19.131], [1.296, 8.122, 15.652], [1.832, 3.457, 14.842], [6.862, 4.081, 14.617], [0.849, 1.442, 15.877], [9.053, 8.534, 17.588], [4.496, 1.228, 11.685], [2.085, 2.391, 15.975], [6.183, 10.449, 15.617], [9.025, 8.966, 16.189], [4.108, 6.631, 16.546], [5.68, 2.222, 11.892], [8.441, 4.588, 16.582]]}, "structure_after_r2SCAN": {"cell_angstrom": [10.5, 10.5, 30.0], "elements": "Si Si O O O Si O Si Si O O Si O O Si O O O O O O Si O O Si Si Si Si O O O Si O O O O Si O Si O O O O O Si O O O Si O O Si O Si O O Si O O O Si O Si O O O O O Si O Si O O O O Hf O Hf O Hf O O Hf O Hf Hf O O Hf O O O Hf O Hf O Hf O O O Hf O Hf O Hf Hf O Hf O O O O O O O O O O O O Hf O O O O Hf Hf O O Hf O O O Hf Hf Hf O Hf O O Hf O O O O O O P O O P O Sr O O O O P O O O O O P O P Sr P O", "tags": "0110110001000111101101101011110110011101111111001001001110100000110001002121111122221222211212122111112211122121112121212212121212222122211122111111111111111111111111111", "positions_angstrom": [[5.265, 9.789, 6.202], [7.449, 5.837, 9.203], [10.146, 6.344, 11.778], [4.364, 3.748, 6.607], [8.424, 5.16, 10.284], [10.337, 4.857, 12.393], [2.082, 4.79, 7.258], [4.171, 7.804, 8.216], [0.012, 1.104, 6.929], [2.22, 0.039, 12.46], [4.382, 6.175, 7.935], [0.307, 8.926, 5.938], [2.952, 1.602, 7.412], [6.477, 5.78, 16.83], [9.59, 7.81, 11.394], [6.586, 1.602, 12.99], [6.359, 5.861, 12.514], [5.263, 8.869, 7.58], [6.726, 2.035, 10.558], [9.386, 10.237, 15.535], [6.665, 4.502, 8.728], [3.954, 7.522, 11.274], [1.794, 2.937, 9.125], [0.81, 10.486, 6.041], [9.859, 1.293, 15.921], [8.231, 9.89, 6.175], [1.64, 9.054, 12.709], [6.646, 7.248, 11.679], [1.424, 4.836, 12.68], [9.04, 2.245, 14.904], [0.596, 0.721, 8.427], [4.998, 4.992, 12.382], [9.465, 4.58, 13.723], [3.448, 6.298, 5.566], [4.139, 8.991, 5.276], [8.071, 7.925, 12.009], [2.987, 1.152, 11.612], [8.417, 2.783, 9.08], [2.056, 1.378, 8.745], [2.628, 7.976, 12.04], [9.442, 8.116, 9.785], [1.745, 8.924, 14.335], [6.593, 6.908, 10.047], [3.953, 4.559, 13.579], [9.358, 3.907, 9.859], [2.628, 2.595, 12.233], [1.498, 8.148, 5.147], [10.365, 4.466, 8.734], [8.428, 3.773, 14.698], [6.758, 9.815, 5.516], [2.825, 8.132, 7.357], [6.754, 2.928, 9.172], [8.307, 6.558, 8.027], [2.994, 7.885, 5.75], [3.845, 8.039, 9.749], [2.691, 0.751, 10.063], [2.495, 3.833, 13.285], [8.932, 0.849, 6.566], [0.137, 8.86, 12.101], [9.318, 9.075, 5.249], [3.603, 5.219, 6.827], [0.397, 2.699, 6.819], [4.455, 2.186, 7.214], [5.073, 0.924, 6.377], [4.082, 5.893, 11.362], [10.063, 3.641, 11.291], [5.297, 2.321, 8.613], [10.45, 8.149, 7.356], [1.056, 3.74, 7.928], [5.328, 8.175, 11.86], [9.045, 8.014, 8.186], [8.076, 9.159, 7.608], [2.303, 5.317, 24.53], [2.321, 9.431, 20.918], [9.298, 5.316, 24.527], [9.287, 2.924, 19.068], [6.28, 3.311, 17.194], [4.032, 5.687, 20.407], [0.579, 9.486, 19.0], [7.535, 0.417, 20.477], [9.291, 2.507, 24.586], [2.297, 0.066, 24.536], [0.549, 1.358, 24.164], [0.553, 0.104, 22.581], [5.711, 2.892, 19.297], [9.305, 9.196, 23.067], [9.303, 0.068, 24.538], [0.548, 2.831, 22.778], [4.05, 6.606, 24.162], [1.956, 6.512, 15.094], [5.75, 9.474, 20.901], [5.8, 7.756, 24.59], [9.31, 8.183, 19.343], [5.796, 0.066, 24.523], [2.252, 8.18, 19.118], [7.558, 0.099, 22.58], [2.301, 3.944, 23.059], [2.29, 6.751, 20.626], [3.985, 6.984, 18.732], [2.364, 4.211, 20.87], [7.571, 5.69, 20.495], [7.485, 1.956, 19.106], [9.296, 3.942, 23.061], [7.536, 5.353, 22.58], [0.545, 5.538, 20.419], [4.024, 0.306, 20.408], [10.306, 7.865, 15.264], [5.793, 3.946, 23.063], [2.303, 2.508, 24.587], [9.298, 9.476, 20.964], [2.3, 7.758, 24.588], [7.59, 7.102, 19.062], [2.104, 1.469, 20.273], [5.731, 1.464, 20.769], [7.555, 8.077, 22.778], [9.192, 4.181, 20.824], [5.796, 5.314, 24.541], [3.434, 1.475, 15.246], [4.038, 0.097, 22.575], [1.915, 8.344, 16.797], [5.801, 9.188, 23.059], [5.793, 2.506, 24.587], [9.343, 6.707, 20.82], [4.051, 8.073, 22.77], [7.506, 9.598, 19.064], [4.045, 1.357, 24.156], [2.473, 3.064, 19.089], [4.047, 2.821, 22.762], [5.743, 6.766, 20.645], [7.55, 6.606, 24.164], [0.553, 8.077, 22.768], [0.555, 5.354, 22.575], [7.543, 2.826, 22.768], [0.586, 0.181, 20.541], [0.553, 6.61, 24.158], [2.302, 9.194, 23.061], [4.054, 5.35, 22.578], [5.831, 8.27, 19.165], [3.995, 9.471, 18.956], [5.445, 7.789, 14.731], [7.546, 1.36, 24.158], [9.305, 7.756, 24.59], [4.075, 4.31, 18.884], [5.89, 4.228, 20.829], [5.932, 8.348, 17.076], [9.548, 1.469, 20.38], [0.583, 3.97, 19.001], [6.272, 8.67, 15.613], [9.737, 1.763, 17.434], [7.873, 8.199, 15.276], [7.212, 4.548, 17.145], [0.491, 6.927, 18.925], [5.803, 1.851, 15.262], [5.315, 3.534, 11.707], [2.156, 2.718, 17.078], [7.798, 4.514, 18.639], [4.126, 1.759, 18.88], [1.435, 7.853, 15.451], [1.903, 3.366, 14.723], [6.906, 3.841, 14.373], [0.945, 1.216, 15.48], [9.211, 8.533, 17.348], [4.621, 1.114, 11.6], [2.184, 2.144, 15.678], [6.343, 10.132, 15.373], [9.17, 8.748, 15.902], [4.218, 6.378, 16.306], [5.844, 2.054, 11.822], [8.527, 4.336, 16.314]]}, "run_times": ["melt and quench of 2 cells with the learned potential PET-MAD, 64 runs (169 atoms): 3,320 to 8,867 s each on 4 vCPUs (AMD EPYC).", "r²SCAN relaxation, 127 runs (169 atoms): 142 to 1,340 s each on 16 vCPUs (AMD EPYC, Intel Xeon).", "HSE06 single point, 4 runs (169 atoms): 420 to 1,516 s each on 16 vCPUs (AMD EPYC, Intel Xeon)."]}